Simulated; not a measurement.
{"formula": "Ni2CrSnO6", "space_group": "R3", "property": "band gap", "method": {"name": "HSE06, without phonons or spin–orbit coupling", "program": "dft", "known_error": "In our tests HSE06 and r²SCAN disagreed on which magnets are half-metals, as on Co₂MnSi and Co₂FeSi, and we have no test of one spin's gap against measurement."}, "notes": ["HSE06 exaggerates a metal's splitting of the spins, and can make a half-metal of one that really has no such gap, or no moments.", "The calculation keeps the crystal's symmetry, so it could miss a gap that needs orbitals or charges to order, or atoms to pair.", "The remaining notes are on the crystal's structure and ground state.", "r²SCAN+U can choose the wrong magnetic order, or give one to a crystal that really has none."], "caution": "The crystal's structure or ground state is in some doubt; see the notes after the results.", "structure": {"cell": {"a": 5.084, "c": 13.726}, "sites": [["Ni", "3a", 0, 0, 0], ["Ni", "3a", 0, 0, 0.4979], ["Cr", "3a", 0, 0, 0.6976], ["Sn", "3a", 0, 0, 0.2021], ["O", "9b", -0.0088, 0.6862, 0.0975], ["O", "9b", 0.0047, 0.299, 0.6006]], "relaxed_in": "r²SCAN+U (U = 2.4 eV on Ni and 1 eV on Cr)", "starting_structure": "a calculated one from the Alexandria database"}, "values": {"band_gap_eV": 0.0, "gap_of_one_spin_eV": 5.28, "sizes_of_the_largest_moments_within_atomic_spheres_μB": {"Cr": 2.36, "Ni": 1.53}}, "ground_state": {"method": "r²SCAN+U", "program": "dft", "energy_above_hull_meV_per_atom": 71, "band_gap_eV": 0.0, "band_gap_with_spin_orbit_eV": 0.0, "magnetic_order": "ferromagnetic"}, "notes_on_the_results": {"notes": ["It is a half-metal in HSE06: the minority spin has a gap of 5.28 eV, with the Fermi level about 1.6 eV above the gap's lower edge.", "In r²SCAN+U it is a half-metal too.", "The remaining notes are on the crystal's structure and ground state.", "The gap depends on the magnetic order: on the k-points of the final runs in r²SCAN+U, an order with opposed spins at +15.7 meV per Ni or Cr atom has a gap of about 0.3 eV, where the given order has none.", "The crystal comes out as a metal with its U, which suits insulators: a U favours moments, and an order of charges or orbitals that would open a gap can be missed."]}, "run_times": {"this_property": ["HSE06 single point with band energies, 2 runs (10 atoms, 196 k-points, bands at 10 k-points, spin-polarised): 72 to 75 s each on 16 vCPUs (AMD EPYC).", "PBEsol+U single point, 6 runs (10 atoms, 3×3×3 k-mesh, spin-polarised): 5 to 9 s each on 4 vCPUs (AMD EPYC), summing to 45 s.", "PBEsol+U search for the lowest filling of the orbitals (10 atoms, 3×3×3 k-mesh, spin-polarised, light settings): 12 s on 4 vCPUs (AMD EPYC).", "Together these used 43 vCPU-minutes."]}}